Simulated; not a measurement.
{"formula": "Ca4P6O19", "space_group": "P-1", "property": "point defect", "of": {"defect": "S on O's site", "site": ["O", "2i", 0.1792, 0.9681, 0.4417]}, "method": {"name": "HSE06 supercell at one k-point, with the atoms held where r²SCAN left them after a search in PBEsol, and corrected for its size", "program": "VASP 6.6.1, with our DFT code for the band gap and the permittivities, and pydefect 0.10.1 for the correction"}, "notes": ["Charges from +2 to −2 were calculated, in a supercell of 116 atoms whose images lie 11.3 Å apart. There, at one mean-value k-point, away from Γ, VASP relaxed 19 defect structures with PBEsol, and then, with r²SCAN, the best at each charge that the defect held. A relaxation stops, often at its first step in the second functional, once it is predicted to gain under 4 meV more in the first or 8 meV in the second, and that gain is counted. One that runs out of steps may have up to 50 meV left. The size correction (after Kumagai and Oba) uses a static permittivity of 6.1 to 10.7 by axis. Of three sites it is on the one that is lowest at a charge of 0, by 0.01 and 0.29 eV in PBEsol. Its other charges were started only there, and on another site its levels may differ. Of the 19 sites that O has, only three were calculated.", "An electron that might trap itself beside it wasn't sought. Only the nearest neighbours are listed, so longer bonds may be left out.", "The remaining notes are on the crystal's structure and ground state.", "The gap in r²SCAN is typically 20 to 30% too narrow, by our tests."], "caution": "Some of these results are doubtful; see the notes after them.", "structure": {"cell": {"a": 6.872, "b": 9.173, "c": 12.82, "alpha": 109.59, "beta": 99.91, "gamma": 91.63}, "sites": [["Ca", "2i", 0.0264, 0.1837, 0.1478], ["Ca", "2i", 0.0986, 0.6484, 0.3338], ["Ca", "2i", 0.1878, 0.0094, 0.6348], ["Ca", "2i", 0.3537, 0.8716, 0.1223], ["P", "2i", 0.125, 0.1875, 0.88], ["P", "2i", 0.2049, 0.6307, 0.6212], ["P", "2i", 0.2728, 0.0526, 0.3754], ["P", "2i", 0.2857, 0.4621, 0.0923], ["P", "2i", 0.3733, 0.3314, 0.5833], ["P", "2i", 0.465, 0.759, 0.8496], ["O", "2i", 0.0023, 0.1172, 0.9436], ["O", "2i", 0.0061, 0.7753, 0.2126], ["O", "2i", 0.0496, 0.5941, 0.6795], ["O", "2i", 0.1113, 0.0958, 0.2973], ["O", "2i", 0.1286, 0.4324, 0.1523], ["O", "2i", 0.1601, 0.7245, 0.5462], ["O", "2i", 0.1792, 0.9681, 0.4417], ["O", "2i", 0.2197, 0.2677, 0.6307], ["O", "2i", 0.2404, 0.35, 0.9652], ["O", "2i", 0.2891, 0.0892, 0.8369], ["O", "2i", 0.2887, 0.477, 0.5504], ["O", "2i", 0.3066, 0.8138, 0.9163], ["O", "2i", 0.3355, 0.6204, 0.0943], ["O", "2i", 0.3502, 0.1336, 0.1202], ["O", "2i", 0.3892, 0.2156, 0.4635], ["O", "2i", 0.3902, 0.7255, 0.7181], ["O", "2i", 0.4241, 0.6185, 0.3492], ["O", "2i", 0.4378, 0.9725, 0.3201], ["O", "2i", 0.4901, 0.4047, 0.1422]], "relaxed_in": "r²SCAN", "starting_structure": "a calculated one from the Materials Project"}, "values": {"host_band_gap_eV": 7.43, "stable_charges": [2, 1, 0, -2], "transition_levels": [{"charges": "+2/+1", "above_valence_band_eV": 1.14, "below_conduction_band_eV": 6.29}, {"charges": "+1/0", "above_valence_band_eV": 1.31, "below_conduction_band_eV": 6.13}, {"charges": "0/-2", "above_valence_band_eV": 4.74, "below_conduction_band_eV": 2.7}]}, "ground_state": {"method": "r²SCAN", "program": "our DFT code", "energy_above_hull_meV_per_atom": 1, "magnetic_order": "none"}, "notes_on_the_results": {"notes": ["VASP then ran HSE06 on five of the defect's structures and on the perfect cell, with the atoms held. Those are the states that were stable in r²SCAN or might become so, and the hybrid hasn't tested any other charge. The valence-band top is the perfect cell's highest level, moved by r²SCAN's step from its k-point to the true top, and the gap of 7.4 eV is HSE06's by our DFT code.", "As the Fermi level rises through the gap, the defect's charge goes from +2 to +1, then 0, then −2. (+2/+1) lies 1.14 eV above the valence-band top and 6.29 eV below the conduction-band bottom. (+1/0) lies 1.31 eV above the valence-band top and 6.13 eV below the conduction-band bottom. (0/−2) lies 4.74 eV above the valence-band top and 2.70 eV below the conduction-band bottom. It takes more than one electron at once (negative U), and there the charge −1 lies 1.81 eV higher.", "Counting from the valence-band top, the study from r²SCAN's energies, in the same gap, has (+2/+1) at 0.94 eV; (+1/0) at 1.41 eV; (0/−2) at 4.61 eV.", "At a charge of 0, it has 1 P at 1.98 Å and 3 Ca at 2.63 to 2.91 Å, where O had 1 P at 1.53 Å and 3 Ca at 2.37 to 2.78 Å, and lies 0.4 Å off the site. At a charge of +1, with one unpaired electron and 71% of the atoms' spin on one S, it has 1 P at 2.04 Å and 2 Ca at 2.72 to 2.87 Å, where O had 1 P at 1.53 Å and 2 Ca at 2.37 to 2.78 Å, and lies 0.5 Å off the site. At a charge of −2, it has 1 P at 1.97 Å and 2 Ca at 2.67 to 2.75 Å, where O had 1 P at 1.53 Å and 2 Ca at 2.37 to 2.78 Å, and 2 P atoms have moved 0.9 Å off their sites. At a charge of +2, it has 1 O at 1.72 Å, where O had 1 P at 1.53 Å (of which 1 P is now 2.14 Å away), and lies 1.0 Å off the site, and 2 O atoms have moved 0.8 to 1.1 Å towards the defect's site.", "The charge +1 is stable by only 0.09 eV, which is within this method's error, so it may not be stable at all. In the study in r²SCAN, the last hole at a charge of +2 and +1 is bound hardly more deeply, if at all, than one that traps itself in the perfect crystal, which gains 1.32 eV with its self-interaction avoided. So it may belong or pass to the host, and those charges may not be stable. HSE06 often makes so wide a gap too narrow, by a few tenths of an eV or, in the widest, by over 2 eV, so levels may lie further from one edge or both than is given, and one just inside the true gap may be missed."], "on_the_method": {"known_error": "This sort of defect wasn't checked systematically, but donors' levels deeper than 0.1 eV were 0.3 eV from measured ones on average, and anion vacancies' 0.5 eV."}}, "run_times": {"this_property": ["Our DFT code, r²SCAN single point (58 atoms, 18 k-points): 13 s on 16 vCPUs (AMD EPYC).", "Our DFT code, HSE06 single point with band energies (58 atoms, 12 k-points, bands at 1 k-point): 4.4 min on 32 vCPUs (AMD EPYC).", "Our DFT code, r²SCAN single point with band energies (58 atoms, 36 k-points, bands at 4 k-points): 26 s on 16 vCPUs (AMD EPYC).", "Our DFT code, r²SCAN DFPT Γ-point phonons, permittivity and Born charges with their ground state (58 atoms, 18 k-points, further k-points of its own for the field's response): 5.6 min on 16 vCPUs (AMD EPYC).", "pydefect, finite-size charge corrections, 21 runs: 2 to 3 s each on 4 vCPUs, summing to 48 s.", "Its runs, timed or not, include those on the perfect crystal, and the semilocal search for the defect's structures."]}}